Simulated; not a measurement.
{"formula": "Sr2SnF8", "space_group": "Cm", "property": "orbital make-up of the electronic states", "method": {"name": "r²SCAN, with Löwdin's projections of the states", "program": "our DFT code", "known_error": "In our tests on 61 crystals, our DFT code and VASP agreed within 0.05 eV on a centre and 1 point on a share nine times in ten, but another choice of orbitals often changes a share by 10 to 60% of itself, and typically moves a centre by 0.1 eV, or by 0.3 for an early metal's d and 0.7 for a metal's p."}, "notes": ["Our DFT code projects the states on free atoms' orbitals, made orthogonal by Löwdin's method, and our own script averages over energy, so counts and shares are approximate.", "A shell's centre is the mean energy of the middle 80% of its filled states, over all its element's atoms, and its marks are the means around their 10% and 90% points. Its count includes its share of the bonds, so a formally empty shell has one too.", "What a shell has below the lowest energy that is counted, as in the 2s bands of N, O and F, is left out, so its count can be short.", "Energies are from the valence-band top, and states are counted down to −12 eV, or −17 for Sn 5s. A shell may have gaps between its marks, so its centre is a mean and needn't be a level. Weight in a distant band can pull a mark far out, and the centre too.", "The shares of the highest filled and the lowest empty state are means over any states that are degenerate with them. Those within 0.3 eV can differ, since a flatter band nearby can outweigh that state.", "The rest of the states lies in shells that aren't named, such as most elements' outer s, or in no orbital, as between the atoms. Most metals' empty p shells aren't projected on, so their neighbours' counts and shares take in part of that weight.", "The empty d shell of Sr is projected on for the shares, and not for the counts.", "The d shell of Sr is wide enough to take in part of the neighbours' states, so its weight in the filled states can be too high.", "These states are calculated without spin–orbit coupling, which would split Sn 5p.", "The remaining notes are on the crystal's structure and ground state.", "The gap of a halide in r²SCAN is typically 25 to 35% too narrow, by our tests."], "values": {"filled_shells": {"Sn 5s": {"electrons_per_atom": 0.5, "centre_eV": -6.05, "lower_mark_eV": -6.5, "upper_mark_eV": -4.9}, "Sn 5p": {"electrons_per_atom": 0.7, "centre_eV": -3.68, "lower_mark_eV": -4.5, "upper_mark_eV": -2.4}, "F 2p": {"electrons_per_atom": 5.7, "centre_eV": -1.53, "lower_mark_eV": -3.6, "upper_mark_eV": -0.2}}, "shares_within_0.3_eV_of_the_valence_band_top_percent": {"F 2p": 97, "Sr 4d": 2, "the rest": 1}, "shares_within_0.3_eV_of_the_conduction_band_bottom_percent": {"Sn 5s": 48, "F 2p": 24, "Sr 4d": 1, "the rest": 26}, "shares_of_the_highest_filled_state_percent": {"F 2p": 98, "Sr 4d": 1, "the rest": 1}, "shares_of_the_lowest_empty_state_percent": {"Sn 5s": 46, "F 2p": 21, "the rest": 33}}, "structure": {"cell": {"a": 6.252, "b": 14.396, "c": 4.02, "beta": 125.55}, "sites": [["Sr", "4b", 0, 0.1691, 0], ["Sn", "2a", 0.4877, 0, 0.0624], ["F", "2a", 0.1696, 0, 0.0897], ["F", "2a", 0.6237, 0, 0.6804], ["F", "4b", 0.0042, 0.2716, 0.4955], ["F", "4b", 0.2699, 0.4039, 0.3077], ["F", "4b", 0.2839, 0.1106, 0.7415]], "relaxed_in": "r²SCAN", "starting_structure": "a calculated one from the Alexandria database"}, "ground_state": {"method": "r²SCAN", "program": "our DFT code", "energy_above_hull_meV_per_atom": 36, "magnetic_order": "none"}, "notes_on_the_results": {"notes": ["The remaining notes are on the crystal's structure and ground state.", "Another structure of this formula, one from Alexandria in space group C2/m, lies 28 meV per atom below the crystal."]}, "run_times": {"this_property": ["Our DFT code, r²SCAN single point with density of states, 2 runs (11 atoms, 7×7×7 k-mesh, 14×14×14 k-mesh for the density of states): 65 s to 2.1 min each on 16 vCPUs.", "Of these, the runs added for the analysis of the shells (methods run: r²SCAN) used 17 vCPU-minutes.", "Of these, the runs added for the analysis of the band edges (methods run: r²SCAN) used 34 vCPU-minutes.", "A calculation may also rest on runs that weren't added for it."]}}